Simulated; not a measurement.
{"formula": "La3Ir4Sn4", "space_group": "I-43m", "property": "optical response and colour of a metal", "method": {"name": "r²SCAN", "program": "dft", "known_error": "In our tests on 21 metals, its reflectance near 633 nm missed the measured one by 4 percentage points in the median, but by 19 to 28 in copper, TiN and AuAl₂, and in an earlier test by 38 in VN."}, "notes": ["The spectrum is that of independent particles, without local fields or spin–orbit coupling. The free electrons' damping isn't calculated, but taken as 0.1 eV. The transitions between bands are smeared by 0.1 eV, and their lifetimes, which would smooth peaks and dips, are left out.", "A reflectance is a flat surface's at normal incidence, and the colour is that of its mirror reflection in daylight. They and ε are means over polarisations. The film is free-standing and has that mean ε, and the sunlight is AM1.5G. The sphere is far smaller than the wavelength, and a value for a range is a mean over photon energy.", "These are the figures of the magnetic order that is given, and can change much with that order. The plasma energy and colour can be far off if the moments are false. r²SCAN misplaces the f levels of La, so the transitions from or to them are unreliable."], "caution": "Some of these results are doubtful; see the notes after them.", "structure": {"cell": {"a": 8.071}, "sites": [["La", "6b", 0, 0.5, 0.5], ["Ir", "8c", 0.1235, 0.1235, 0.1235], ["Sn", "8c", 0.305, 0.305, 0.305]], "relaxed_in": "r²SCAN", "starting_structure": "a guess, made by putting other elements into a structure that a learned potential had relaxed, and scaling its cell"}, "values": {"unscreened_plasma_energy_of_free_electrons_eV": null, "lowest_plasmon_eV": null, "interband_onset_eV": null, "reflectance_percent": {"450 nm": 49, "550 nm": 50, "633 nm": 54, "650 nm": 54}, "permittivity_at_633_nm": {"ε1": 6.5, "ε2": 26}, "interband_ε2": {"0.5 eV": 22, "0.75 eV": 15, "1 eV": 18, "1.25 eV": 26, "1.5 eV": 27, "2 eV": 25, "3 eV": 16, "5 eV": 9.2}, "colour_CIELAB": {"L*": 77, "a*": 2, "b*": 2, "C*": 3}, "sunlight_absorbed_by_an_opaque_piece_percent": 48, "daylight_through_a_10_nm_film_percent": 21, "absorption_of_a_small_sphere_in_water_um2_per_um3": {"400 to 700 nm": 12, "700 to 1350 nm": 3.0}, "mean_interband_ε2_from_800_to_2500_nm": 21}, "ground_state": {"method": "r²SCAN", "program": "dft", "energy_above_hull_meV_per_atom": 137, "magnetic_order": "ferromagnetic", "kind_of_order_is_decided_in_this_method": false}, "notes_on_the_results": {"notes": ["In this method it is a semimetal, whose few free carriers depend on how the Fermi level is smeared. Their plasma energy comes out about 0.9 eV, which is too rough to count as a value, and the plasmon gets none either.", "Up to 8 eV, the mean ε₂ of the transitions between bands has a local peak of 28 at 1.4 eV. It is already over 1 at 0.3 eV, the lowest energy that is looked at, so no onset is given.", "The absorption of a small sphere of it in water has no strong, clear peak between 0.5 and 5 eV, but rises to 55 μm² per μm³ by 5 eV. The sphere's plasmon needs ε₁ near −3.5 and a small ε₂.", "The remaining notes are on the crystal's structure and ground state.", "DFT often gives a metal weak moments that the real one lacks, so this one's may not be real.", "Spin–orbit coupling takes the ground state's density of states at the Fermi level from 0.16 to 0.22 per eV per atom."]}, "run_times": {"this_property": ["r²SCAN single point with independent-particle optics (11 atoms, 7×7×7 k-mesh, 210 bands, k·p interpolation between the k-points, spin-polarised): 3.6 min on 4 vCPUs (AMD EPYC)."]}}